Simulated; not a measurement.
{"formula": "WRu3", "space_group": "P-6m2", "property": "vacancy", "of": {"defect": "W vacancy", "charge": 0}, "method": {"name": "r²SCAN supercell, relaxed in a fixed cell", "program": "dft", "known_error": "In 25 pure metals the vacancy's energy was 0.3 eV from the measured one on average and up to 1.1 eV off; no alloy or metallic compound was checked, and of magnetic compounds only two oxides, whose O vacancies were 0.3 and 0.9 eV too high."}, "notes": ["It is in a supercell of 48 atoms that repeats every 9.5 Å.", "The values leave out spin–orbit coupling."], "caution": "Some of these results are doubtful; see the notes after them.", "structure": {"cell": {"a": 2.737, "c": 8.707}, "sites": [["W", "1a", 0, 0, 0], ["Ru", "1b", 0, 0, 0.5], ["Ru", "2h", "1/3", "2/3", 0.2563]], "relaxed_in": "r²SCAN", "starting_structure": "an ordered model of a disordered alloy, made by putting other elements into a structure from the Materials Project or the Crystallography Open Database and relaxing it with the learned potential PET-OMat"}, "values": {"formation_energy_with_its_atom_put_in_its_element_eV": 2.11, "the_same_with_no_atom_moved_eV": 2.51, "element_as": "bcc W (space group Im-3m)", "change_of_net_moment_muB": 0.0}, "ground_state": {"method": "r²SCAN", "program": "dft", "energy_above_hull_meV_per_atom": 131, "magnetic_order": "none"}, "notes_on_the_results": {"notes": ["Relaxing moves the nearest atoms: 6 Ru by 0.01 Å inwards on average; 6 W by 0.08 Å inwards on average.", "The final run's finer k-points lowered the vacancy's energy by 0.10 eV, which is included. A learned potential (PET-OMat) gave DFT its first guess, and found no other low minimum by pushing the atoms around this vacancy.", "The crystal lies above a mixture that has elemental W, so W's chemical potential in it may be above the element's, which would raise the energy by as much.", "The remaining notes are on the crystal's structure and ground state.", "The crystal lies 131 meV per atom above another structure of this formula, one from the Materials Project in space group P6_3/mmc."]}, "run_times": {"this_property": ["The learned potential PET-OMat, relaxations of a supercell with a vacancy (47 atoms, 1 defect position): 23 s on 16 vCPUs (AMD EPYC).", "r²SCAN relaxation in a fixed cell, 2 runs (25 k-points): 27 s (48 atoms, 5 steps) and 32 s (47 atoms, 6 steps) on 16 vCPUs (AMD EPYC).", "r²SCAN single point, 3 runs (47 atoms): from 37 s (25 k-points, spin-polarised) to 1.8 min (6×6×6 k-mesh) on 16 vCPUs (AMD EPYC), summing to 3.1 min.", "r²SCAN single point, 3 runs: from 6 s (4 atoms, 300 k-points) to 60 s (47 atoms, 25 k-points) on 4 vCPUs (AMD EPYC), summing to 82 s.", "Together these used 78 vCPU-minutes.", "Its runs, timed or not, include those on the perfect crystal, but not any shared ones behind its element's energy."]}}